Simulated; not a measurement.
{"formula": "K2Pb3(CO3)3F2", "space_group": "P6_3/mmc", "property": "dielectric response", "method": {"name": "r²SCAN perturbation theory for the field, and r²SCAN+rVV10 finite displacements for the vibrations, at 0 K", "program": "dft", "known_error": "In our tests of r²SCAN on salts of Pb or Bi, without spin–orbit coupling, the static permittivity was typically 17% from the measured one and up to 68% (12 crystals), and no electronic permittivity under 10 was compared with a measurement."}, "notes": ["The indices and the reflectance, at normal incidence, hold well below the gap and above the vibrations, and the polarisability is by Clausius and Mossotti's relation. A single permittivity is a mean over directions, and the single index and the reflectance follow from the mean electronic permittivity. The principal indices are listed lowest first, and the birefringence is their spread.", "Tensors have x along a and y in the plane of a and b, and a Born tensor is that of the atom at its site's listed position, with a row for each direction of the field. An element's sites are numbered in the structure's order.", "The listed frequencies are harmonic, at Γ and transverse, with each degenerate set given once. Stability away from Γ wasn't calculated.", "The remaining notes are on the crystal's structure and ground state.", "The gap in r²SCAN+rVV10 is typically 20 to 30% too narrow, by our tests.", "With spin–orbit coupling a gap in r²SCAN+rVV10 is usually too narrow, so it needn't be nearer the real one than the gap without."], "caution": "The crystal's structure or ground state is in some doubt; see the notes after the results.", "values": {"static_permittivity": 24.8, "electronic_permittivity": 3.38, "ionic_permittivity": 21.5, "refractive_index": 1.84, "principal_refractive_indices": [1.684, 1.91, 1.91], "birefringence": 0.225, "reflectance_below_the_gap": 0.087, "electronic_polarisability_Å3_per_formula_unit": 29.2, "static_permittivity_tensor": [[33.2, 0, 0], [0, 33.2, 0], [0, 0, 8.14]], "electronic_permittivity_tensor": [[3.65, 0, 0], [0, 3.65, 0], [0, 0, 2.84]], "born_charges_e": [{"site": "K", "mean": 1.28, "tensor": [[1.2, 0, 0], [0, 1.2, 0], [0, 0, 1.45]]}, {"site": "Pb1", "mean": 3.5, "tensor": [[3.6, 0, 0], [0, 3.6, 0], [0, 0, 3.29]]}, {"site": "Pb2", "mean": 3.44, "tensor": [[3.78, 0, 0], [0, 3.78, 0], [0, 0, 2.75]]}, {"site": "C1", "mean": 1.92, "tensor": [[2.76, 0, 0], [0, 2.76, 0], [0, 0, 0.24]]}, {"site": "C2", "mean": 1.97, "tensor": [[2.9, 0, 0], [0, 2.9, 0], [0, 0, 0.11]]}, {"site": "O1", "mean": -1.71, "tensor": [[-2.35, 0, 0], [0, -2.24, 0], [0, 0, -0.55]]}, {"site": "O2", "mean": -1.77, "tensor": [[-2.18, 0, 0], [0, -2.44, 0.14], [0, 0.04, -0.7]]}, {"site": "F", "mean": -1.52, "tensor": [[-0.7, 0, 0], [0, -0.7, 0], [0, 0, -3.15]]}], "infrared_active_frequencies_cm-1": [35, 73, 85, 91, 105, 122, 125, 172, 180, 210, 294, 685, 686, 839, 851, 1075, 1429, 1436], "permittivity_that_each_adds": [1.44, 13.2, 0.02, 0.09, 0.39, 0.21, 4.4, 0.01, 0.66, 0.11, 0.68, 0.02, 0.06, 0.01, 0.0, 0.0, 0.01, 0.21], "other_optical_frequencies_cm-1": [22, 25, 46, 48, 50, 60, 71, 82, 87, 90, 91, 95, 103, 104, 116, 116, 122, 123, 125, 132, 134, 143, 143, 156, 156, 158, 169, 179, 180, 206, 210, 210, 213, 214, 402, 425, 427, 682, 682, 685, 686, 843, 851, 861, 861, 1074, 1074, 1075, 1075, 1075, 1414, 1414, 1430, 1435], "highest_polar_longitudinal_frequency_cm-1": 1501}, "structure": {"cell": {"a": 5.272, "c": 23.001}, "sites": [["K", "4f", "1/3", "2/3", 0.6533], ["Pb", "2c", "1/3", "2/3", 0.25], ["Pb", "4f", "1/3", "2/3", 0.0463], ["C", "2b", 0, 0, 0.25], ["C", "4e", 0, 0, 0.0649], ["O", "6h", 0.8589, 0.7178, 0.25], ["O", "12k", 0.1411, 0.2822, 0.5646], ["F", "4f", "1/3", "2/3", 0.1451]], "relaxed_in": "r²SCAN+rVV10", "starting_structure": "a measured one from the Crystallography Open Database"}, "ground_state": {"method": "r²SCAN+rVV10", "program": "dft", "energy_above_hull_meV_per_atom": 2, "magnetic_order": "none"}, "notes_on_the_results": {"notes": ["Of the 21.5 that the ions add to the mean permittivity, 13.2 comes from the vibration at 73 cm⁻¹ (kinetic energy 60% O, 21% Pb and 12% C) and 4.40 from that at 125 cm⁻¹ (48% O, 20% K, 12% F and 10% C). The lowest vibration that adds 0.1 or more is at 35 cm⁻¹ (75% Pb and 16% O), and adds 1.44. The polar vibrations' mean frequency, weighted by what each adds and taken over inverse squares, is 73 cm⁻¹.", "The lowest optical vibration's kinetic energy is 76% Pb and 12% O, and the highest one's 74% C and 26% O.", "The structure's symmetry forbids piezoelectricity.", "The remaining notes are on the crystal's structure and ground state.", "The ground state's band edges weren't searched for again with spin–orbit coupling, so its gap with that may be too wide."]}, "run_times": {"this_property": ["r²SCAN+rVV10 finite-difference Γ-point phonons with their ground state (38 atoms, 25 k-points): 2.2 min on 16 vCPUs (AMD EPYC).", "r²SCAN DFPT permittivity and Born charges with their ground state (38 atoms, 25 k-points, further k-points of its own for the field's response): 44 s on 16 vCPUs (AMD EPYC).", "Together these used 47 vCPU-minutes."]}}